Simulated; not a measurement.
{"formula": "Hf3TaMn4", "space_group": "P4/mmm", "property": "magnetic ground state among collinear orders", "method": {"name": "r²SCAN", "program": "dft", "known_error": "On metals of V to Ni other than oxides and halides in our tests, it told rightly whether a magnet has a net moment or is an antiferromagnet in 82 of 96, made strong magnets' net moments 14% too large on average, and gave moments to 13 of 22 that have no magnetic order. Its competing phases and elements may have used any of our builds. Put on one zero, their energies agreed within 0.13 meV per atom in nine of ten, but about one magnetic run in fifty ended in another state."}, "notes": ["The moments are spins alone, and a site's is that within a sphere whose radius is about 0.4 of its atom's shortest bond.", "A label such as Hf1 counts that element's sites, in the structure's order.", "The values with spin–orbit coupling rest on a further run, with no atom moved and the spins started along c. All the others leave it out.", "Moments that are too large can reverse the polarisation's sign, as they do in iron.", "In our tests r²SCAN made most magnetic metals' net moments too large, a few by over half. A weak moment can be several times too large, and even a large one may not be real.", "r²SCAN's large moments on Mn made several metals' volumes over 5% too large in our tests."], "caution": "Some of these results are doubtful; see the notes after them.", "values": {"magnetic_order": "ferromagnetic", "kind_of_order_is_decided_in_this_method": true, "net_moment_μB_per_formula_unit": 5.37, "magnetisation_T": 0.48, "site_moments_μB": {"Hf1": -0.44, "Hf2": -0.2, "Ta": -0.05, "Mn1": 3.4, "Mn2": 0.09}, "spin_polarisation_at_fermi_level_percent": -45, "with_spin_orbit": {"sizes_of_spin_moments_μB": {"Hf": {"from": 0.2, "to": 0.46}, "Mn": {"from": 0.1, "to": 3.36}}, "net_spin_moment_μB_per_formula_unit": 5.24}, "without_it_on_the_same_k_points": {"sizes_of_spin_moments_μB": {"Hf": {"from": 0.2, "to": 0.46}, "Mn": {"from": 0.09, "to": 3.34}}, "net_spin_moment_μB_per_formula_unit": 5.23}, "list_of_orders": [{"order": "spins opposed in none of the Mn1–Mn1 pairs at 3.13 Å, all at 3.42 Å and none at 9.58 Å", "energy_meV_per_magnetic_atom": -43}, {"order": "spins opposed in none of the Mn1–Mn1 pairs at 3.13 Å, all at 3.42 Å and all at 9.58 Å", "energy_meV_per_magnetic_atom": -38}, {"order": "parallel spins", "energy_meV_per_magnetic_atom": 0}, {"order": "spins opposed in half of the Mn1–Mn1 pairs at 3.13 Å, none at 3.42 Å and none at 9.58 Å", "energy_meV_per_magnetic_atom": 38}, {"order": "spins opposed in all of the Mn1–Mn1 pairs at 3.13 Å, none at 3.42 Å and all at 9.58 Å", "energy_meV_per_magnetic_atom": 164}]}, "structure": {"cell": {"a": 3.108, "c": 13.512}, "sites": [["Hf", "1a", 0, 0, 0], ["Hf", "2g", 0, 0, 0.2733], ["Ta", "1b", 0, 0, 0.5], ["Mn", "2h", 0.5, 0.5, 0.1397], ["Mn", "2h", 0.5, 0.5, 0.3895]], "relaxed_in": "r²SCAN", "starting_structure": "a calculated one from the Alexandria database"}, "ground_state": {"method": "r²SCAN", "program": "dft", "energy_above_hull_meV_per_atom": 122}, "notes_on_the_results": {"notes": ["By their coarse meshes of k-points, the list's energies can be several meV off.", "The polarisation is averaged over about 0.1 eV, and is negative since it favours the minority spin.", "The opposed moments on Hf are too small to count in the order's name, and over 0.5 μB they would make it ferrimagnetic.", "This is the lowest state found from 41 collinear starts. The list's distances and energies, per magnetic atom, are from rougher runs with fewer k-points, on one structure from earlier in the search, far from the final one. With the two compared states relaxed and with the full k-points, the best other state lies 19.0 meV per magnetic atom higher. The list leaves out further states, from +195 up. The atoms that count as magnetic here are half of the Mn."]}}